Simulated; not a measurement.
{"formula": "MnPd2As", "space_group": "Fm-3m", "property": "magnetic moments under pressure", "method": {"name": "r²SCAN, from cells of slightly less and more volume with the shape and atoms relaxed, at 0 K", "program": "dft", "known_error": "In our tests of r²SCAN on three strongly magnetic metals, the net moment's fall with pressure was within 12% of the measured one in two of them, but three times too small in YFe₂, and in 29 crystals whose d ln m/d ln V was 1 or more, another meta-GGA found no magnetic order in half, and typically differed by a factor of two in the rest."}, "notes": ["The remaining notes are on the crystal's structure and ground state.", "r²SCAN can give a metal moments that are too large, or that the real one lacks, and can choose the wrong order."], "caution": "Some of these results are doubtful; see the notes after them.", "values": {"log_moment_slope_with_log_volume": 0.28, "hydrostatic_bulk_modulus_GPa": 140}, "structure": {"cell": {"a": 6.254}, "sites": [["Mn", "4a", 0, 0, 0], ["Pd", "8c", 0.25, 0.25, 0.25], ["As", "4b", 0.5, 0.5, 0.5]], "relaxed_in": "r²SCAN", "starting_structure": "a calculated one from the Materials Project"}, "ground_state": {"method": "r²SCAN", "program": "dft", "energy_above_hull_meV_per_atom": 105, "magnetic_order": "ferromagnetic"}, "notes_on_the_results": {"notes": ["With 2% less and more volume (steps of 0.02 in ln V), and the shape and atoms relaxed, in the same magnetic order, the pressure changes by +2.94 and −2.65 GPa, which is a bulk modulus of 140 GPa.", "The integral of the spin density's size, which is 1.17 μB per atom, changes by −0.56% when squeezed and by +0.56% when stretched, so d ln m/d ln V is 0.28. The net moment changes by −0.017 and +0.019 μB per formula unit.", "In this method a strain lowers the structure's energy, so it is mechanically unstable, and these results are for it with its symmetry kept."]}, "run_times": {"this_property": ["r²SCAN relaxation in a fixed cell, 3 runs (4 atoms, 15×15×15 k-mesh, spin-polarised, 1 step): 7 to 8 s each on 16 vCPUs (AMD EPYC), summing to 22 s."]}}